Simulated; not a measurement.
{"formula": "AgFeF5", "space_group": "C2/c", "property": "relaxed structure and formation energy", "method": {"name": "r²SCAN+U (U = 2.5 eV on Fe)", "program": "dft", "known_error": "On oxides and halides with a U in our tests, it missed measured formation enthalpies by 0.03 eV per atom and volumes by 1% on average. Its competing phases and elements may have used any of our builds. Put on one zero, their energies agreed within 0.13 meV per atom in nine of ten, but about one magnetic run in fifty ended in another state."}, "notes": ["A learned potential took the relaxation's first steps, and DFT finished it. No distortion of lower symmetry was looked for, except any that an order of spins or orbitals brings, so the crystal may be unstable against one.", "The hull is built from a list of measured and predicted phases of these elements, in the same method. Most of those were relaxed by a learned potential and then loosely by DFT, which in a few left the potential's cell as it was.", "The energies of the metals with a U, and of O₂, F₂ and Cl₂, each have a shift that is fitted to measured formation enthalpies.", "In our tests on fluorides of Cr and Co, the method favoured the metal's higher valence by about 0.2 eV per metal atom, which bears on the energy above the hull.", "A label such as F1 counts that element's sites, in the structure's order.", "The formation energy is relative to fcc Ag, Fe's fitted energy and F₂'s fitted energy.", "Our list of phases has no other structure of this formula, so none was compared.", "r²SCAN+U can choose the wrong magnetic order, or give one to a crystal that really has none."], "caution": "Some of these results are doubtful; see the notes after them.", "values": {"formation_energy_eV_per_atom": -2.064, "energy_above_hull_meV_per_atom": 19, "band_gap_eV": 1.21, "gap_is_direct": false, "least_direct_gap_eV": 1.23, "density_g_per_cm3": 4.33, "volume_Å3_per_atom": 14.17, "magnetic_order": "antiferromagnetic", "kind_of_order_is_decided_in_this_method": true, "net_moment_μB_per_formula_unit": 0.0, "dimensions_of_bonding": 3, "is_polar": false, "nearest_neighbours_Å": {"Fe–F": 1.9, "Ag–F": 2.07}, "neighbours": {"Ag": "6 F (2 at 2.07, 2 at 2.12 and 2 at 2.64 Å) [AgF₆ octahedron, uneven bonds, angles 72 to 108°]", "Fe": "6 F (2 at 1.90 and 4 at 1.94 Å) [FeF₆ octahedron]", "F1": "2 Fe at 1.94 Å (164° apart)", "F2": "1 Fe at 1.90 Å and 1 Ag at 2.07 Å (Fe–F–Ag 161°)", "F3": "1 Fe at 1.94 Å and 2 Ag at 2.12 and 2.64 Å"}, "shortest_distances_of_other_pairs_Å": {"Ag–Fe": 3.66, "Ag–Ag": 3.84, "Fe–Fe": 3.84}, "lowest_mixture_of_other_formulas": [{"formula": "FeF3", "space_group": "R-3c", "share_of_atoms": 0.571, "formation_energy_eV_per_atom": -2.638, "structure_is_from": "the Materials Project"}, {"formula": "AgF2", "space_group": "Pbca", "share_of_atoms": 0.429, "formation_energy_eV_per_atom": -1.342, "structure_is_from": "the Materials Project"}], "energy_above_that_mixture_meV_per_atom": 19}, "structure": {"cell": {"a": 7.322, "b": 7.829, "c": 7.677, "beta": 115.61}, "sites": [["Ag", "4a", 0, 0, 0], ["Fe", "4b", 0, 0.5, 0], ["F", "4e", 0, 0.4649, 0.25], ["F", "8f", 0.0289, 0.2608, 0.9776], ["F", "8f", 0.2086, 0.0273, 0.3774]], "relaxed_in": "r²SCAN+U (U = 2.5 eV on Fe)", "before_relaxation": {"source": "a calculated one, made by putting other elements into a structure from the Materials Project or the Crystallography Open Database and relaxing it with the learned potential PET-OMat", "space_group": "C2/c", "cell": {"a": 7.438, "b": 7.929, "c": 7.794, "beta": 114.62}, "sites": [["Ag", "4a", 0, 0, 0], ["Fe", "4b", 0, 0.5, 0], ["F", "4e", 0, 0.4638, 0.25], ["F", "8f", 0.0257, 0.2614, 0.9744], ["F", "8f", 0.212, 0.0258, 0.3817]]}}, "notes_on_the_results": {"notes": ["Through its 6 F, Ag shares edges with 2 Ag, and corners with 6 Fe. Through its 6 F, Fe shares corners with 6 Ag and 2 Fe (Fe–F–Fe 164°).", "Occupations of the d shells' natural orbitals, out of 1 for each spin, with U = 2.5 eV on Fe: Fe, majority 0.99 × 4, 0.97 and minority 0.22, 0.20, 0.09 × 2, 0.08.", "The band gap is indirect, from the zone-boundary point k = (0.5, 0.5, 0) to a point near k = (0.08, 0.75, 0.04). The least direct gap lies at the zone-boundary point k = (0.5, 0.5, 0). Here k is in the reciprocal axes of the conventional cell.", "The crystal has moments on Ag, which has no U, and in our tests on such compounds the gap in r²SCAN+U was typically a third of HSE06's."]}, "run_times": {"relaxation_and_ground_state": ["r²SCAN+U single point, 5 runs (14 atoms): from 12 s (45 k-points, spin-polarised) to 23 s (96 k-points, spin-polarised, light settings) on 4 vCPUs (AMD EPYC), summing to 91 s.", "r²SCAN+U single point, 31 runs (spin-polarised): from 8 s (14 atoms, 96 k-points, light settings) to 43 s (56 atoms, 24 k-points, light settings) on 16 vCPUs (AMD EPYC), summing to 9.5 min.", "r²SCAN+U search for the lowest filling of the orbitals (14 atoms, 12 k-points, spin-polarised, light settings): 30 s on 4 vCPUs (AMD EPYC).", "r²SCAN+U relaxation, 2 runs (14 atoms, spin-polarised, 7 steps): 17 s (48 k-points) and 24 s (96 k-points) on 16 vCPUs (AMD EPYC).", "r²SCAN+U single point (14 atoms, 48 k-points, spin-polarised): 92 s on 4 vCPUs (AMD EPYC).", "r²SCAN+U single point with band energies, 3 runs (14 atoms, 243 k-points, spin-polarised): from 22 s (bands at 15 k-points) to 41 s (bands at 152 k-points) on 16 vCPUs (AMD EPYC), summing to 87 s.", "Together these used 3.3 vCPU-hours."]}}